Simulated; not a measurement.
{"formula": "V4MnFe3", "space_group": "P4/mmm", "property": "magnetocrystalline anisotropy and orbital moments", "method": {"name": "r²SCAN with spin–orbit coupling, in the projected form, by second variation, summed by tetrahedra", "program": "dft", "known_error": "On 20 ferromagnetic metals in our tests, given their measured structures and orders, it had the measured easy direction for 16 and the anisotropy constant within a factor of two for 10, but another order can reverse its sign. r²SCAN has no unique form for spins that can tilt. On 60 random magnets with small cells, in the DFT code but with smearing, older PAW data and coarser k-meshes, the spin–orbit part in its multicollinear form, which we trust less, differed from the projected form's by a median of 21%, and had the other sign for 6. In the projected form, second variation came within 10% of self-consistent runs for 56 of the 58 of those that had both."}, "notes": ["The anisotropy is for 0 K, and includes the dipolar energy. We haven't tested the orbital moments against measurements.", "The remaining notes are on the crystal's structure and ground state.", "r²SCAN puts the magnetic metals Cr, Fe and Co too low in energy beside many of their compounds, so one that has been made can seem unstable, most of all where that element is among its competing phases.", "r²SCAN can give a metal moments that are too large, or that the real one lacks, and can choose the wrong order.", "r²SCAN's large moments on V made several metals' volumes over 5% too large in our tests."], "structure": {"cell": {"a": 2.963, "c": 11.866}, "sites": [["V", "2g", 0, 0, 0.1282], ["V", "2g", 0, 0, 0.3761], ["Mn", "1c", 0.5, 0.5, 0], ["Fe", "1d", 0.5, 0.5, 0.5], ["Fe", "2h", 0.5, 0.5, 0.2502]], "relaxed_in": "r²SCAN", "starting_structure": "a calculated one from the Alexandria database"}, "values": {"anisotropy_constant_MJ_per_m3": -0.14, "anisotropy_energy_meV_per_magnetic_atom": -0.011, "easy_plane_at_right_angles_to": "c", "direction_is_clear_of_the_k_point_error": true, "field_that_turns_it_out_of_the_plane_T": 1.2, "spin_magnetisation_T": 0.29, "orbital_moments_μB": {"spins along c": {"V1": -0.026, "V2": -0.029, "Mn": 0.011, "Fe1": 0.043, "Fe2": 0.043}, "spins along a": {"V1": -0.026, "V2": -0.029, "Mn": 0.011, "Fe1": 0.044, "Fe2": 0.043}}}, "ground_state": {"method": "r²SCAN", "program": "dft", "energy_above_hull_meV_per_atom": 36, "magnetic_order": "ferrimagnetic"}, "notes_on_the_results": {"notes": ["In the calculated order, spins are opposed in all of the Fe2–V1 pairs at 2.55 Å and in all of the Fe1–V2 pairs at 2.56 Å. An element's sites are numbered as they come in the structure. The real crystal's pattern can be another.", "Spin–orbit coupling is added to the collinear state by second variation. In r²SCAN the spin moments within atomic spheres are V1 −1.75, V2 −1.54, Mn 2.95, Fe1 2.63, Fe2 2.61 μB. The magnetic atoms are taken to be those of V1, V2, Mn, Fe1 and Fe2.", "The spins lie in the plane at right angles to c. Along c they cost 0.0113 meV per magnetic atom more, so K = −0.139 MJ/m³, to within about 0.009 from the k-points and how they are summed.", "In meV per magnetic atom, the energy along a less that along c is made of −0.0093 from spin–orbit coupling in second variation with smearing, −0.0014 from removing the smearing and −0.0005 from the dipolar fields between the atoms (without a sample's shape). Half the change in each element's spin–orbit energy is V −0.0012, Mn −0.0055, Fe −0.0024. That splits what two elements cause together equally between them, and would add up to the first part if second order were exact.", "Orbital moments are means over a site's atoms, projected on orthogonalised (Löwdin) atomic orbitals, in second variation, and positive where parallel to the atom's spin.", "As a magnet it has no easy axis, and so no magnetic hardness.", "The dipolar part is summed over the spin density of the run without spin–orbit coupling. It leaves out each atom's field on itself, taking an atom to be all the points that lie nearest to it.", "In its projected form, r²SCAN sees the spin density only along the direction that is being tested, so a tilt of the spins away from that direction has no exchange field.", "The finest k-mesh has 3,200 points. The directions' energies are summed on it by tetrahedra, which have no smearing but converge more slowly with the k-mesh. The density, the spin and orbital moments and the elements' shares have a Gaussian smearing of 0.1 eV. The PAW data and the cutoff, of 561 eV, are the defaults of the DFT code."]}, "run_times": {"this_property": ["r²SCAN single point (8 atoms, 400 k-points, spin-polarised): 43 s on 4 vCPUs (Intel Xeon).", "NumPy and SciPy, dipolar sum over the spin density: 6 s on 4 vCPUs (Intel Xeon).", "r²SCAN single point with force-theorem magnetic anisotropy, continued from the converged state (8 atoms, 400 k-points, 3,200-point k-mesh for the non-self-consistent bands, spin-polarised): 4.3 min on 4 vCPUs (Intel Xeon).", "Together these used 20 vCPU-minutes."]}}